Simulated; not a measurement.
{"formula": "LaIr2Si2", "space_group": "I4/mmm", "property": "surface energy and work function", "of": {"face": "(1 0 3)", "termination": "Ir, with Si at 0.37 Å beneath it as cut"}, "method": {"name": "r²SCAN on a slab", "program": "dft", "known_error": "In our r²SCAN tests, work functions were 0.2 eV too low on average and up to 0.7 (37 faces of 16 crystals), and five elements' mean surface energies within 21% of measurement; compounds' are untested."}, "notes": ["The surface stress is rough: in our test on one face of a metal, it went from 0.8 to 1.9 N/m with the mesh and the thickness.", "The cut breaks 18.0 La–Ir (3.31 Å), 12.0 La–Si (3.21 Å), 6.0 Ir–Ir (2.92 Å) and 6.0 Ir–Si (2.41 Å) bonds per nm², for the two new faces together.", "The slab is bare and stoichiometric. A learned potential (PET-OMat) chose its cut and starting positions, from which r²SCAN relaxed it. A reconstruction may have been missed, and no other thickness was tried.", "The values leave out spin–orbit coupling."], "values": {"surface_energy_J_per_m2": 1.56, "work_function_eV": 3.82, "tensile_surface_stress_averaged_over_directions_N_per_m": -0.4, "outer_atoms_move_out_from_slab_middle_A": {"Ir": -0.4}}, "structure": {"cell": {"a": 4.127, "c": 10.37}, "sites": [["La", "2a", 0, 0, 0], ["Ir", "4d", 0, 0.5, 0.25], ["Si", "4e", 0, 0, 0.3704]], "relaxed_in": "r²SCAN", "starting_structure": "a measured one from the Crystallography Open Database", "slab": {"atoms": 30, "thickness_A": 15.9, "surface_cell": {"a": 4.13, "b": 8.33, "gamma": 104.3}}}, "ground_state": {"method": "r²SCAN", "program": "dft", "energy_above_hull_meV_per_atom": 0, "magnetic_order": "none"}, "run_times": {"this_property": ["The learned potential PET-OMat, first guess at the structure, which DFT may not use (5 atoms): 8 s on 4 vCPUs (AMD EPYC).", "The learned potential PET-OMat, screening and relaxations of candidate slabs, 3 runs (at most 112 atoms): from 28 s (1 face) to 91 s (13 faces) on 16 vCPUs (AMD EPYC), summing to 2.5 min.", "r²SCAN relaxation in a fixed cell, 4 runs (cell with vacuum): from 14 s (15 atoms, 81 k-points, 5 steps) to 63 s (30 atoms, 45 k-points, 5 steps) on 16 vCPUs (AMD EPYC), summing to 2.6 min.", "r²SCAN single point, 4 runs: from 32 s (5 atoms, 2,548 k-points) to 51 s (5 atoms, 2,450 k-points) on 4 vCPUs (AMD EPYC), summing to 2.7 min.", "r²SCAN single point, 4 runs: from 30 s (20 atoms, 196 k-points, cell with vacuum) to 59 s (30 atoms, 98 k-points, cell with vacuum) on 16 vCPUs (AMD EPYC), summing to 2.8 min.", "Together these used 2.3 vCPU-hours.", "These runs were for 4 cuts of its faces together."]}}